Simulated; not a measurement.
{"property": "core-level binding energies and their shifts (XPS)", "surface": "Ru(0001), with a quarter layer of O in hcp hollows (2×2)", "species": "Sn(NMe2)4 (tetrakis(dimethylamido)tin), adsorbed whole. 2 of its N are each bonded to 1 Ru of the surface; its Sn is bonded to 2 Ru of the surface. Within the slab 2 Ru–O bonds opened and 2 Ru–O bonds formed.", "structure_from": "r²SCAN+rVV10 in our DFT code relaxed it, after a search with a learned potential. It's the lowest structure found in which the adsorbate stays whole, but the search also met a lower product of a reaction. In that functional it lies at -3.18 eV from the clean slab and the free adsorbate.", "series": ["Core levels after adsorption of the compounds M(NMe2)4 on Ru(0001), with a quarter layer of O in hcp hollows (2×2), changing the central atom M", "Core levels after adsorption of Sn(NMe2)4 on metals with adsorbed O, changing the metal, with its usual cover of O", "Core levels after adsorption of Sn(NMe2)4 on the metals, nitrides and oxides that meet in selective deposition, changing the surface", "Core levels after adsorption of Sn(NMe2)4 on Ru(0001), changing how the surface is ended"], "slab": "The slab was cut from the bulk crystal, with 4 atomic layers. The lowest 2 are held at the bulk's places. Here its cell has 64 Ru, 4 O, Sn, 8 C, 4 N and 24 H in all, on 1.01 nm², which makes 0.99 of the added species per nm².", "definition": "A binding energy is the energy that takes one electron out of that atom's core shell, with the other electrons relaxed and the nuclei held, as in the main line of an X-ray photoelectron spectrum (XPS). It counts from the Fermi level. For a shift from a gas, the clean face's work function is added. A shift is this line less the other, so that a positive one is a higher binding energy. Its initial-state part is the change in the depth of the shell's Kohn–Sham level without a hole, and its final-state part is the rest, which is negative where the hole is better screened. Satellites, multiplets and vibrations are left out.", "method": "Plane-wave PAW DFT in VASP 6.6.1, in r²SCAN, RPBE and PBEsol, all on that one structure, with a cutoff of 450 eV, real-space projectors, Gaussian smearing of 0.15 eV, a shifted 3×3 mesh, and the Coulomb kernel cut off across the vacuum. The PAW files are Ru, O, Sn_d, C, N_GW and H. Each energy is the difference of two self-consistent total energies, with and without the hole (ΔSCF). The hole is spherical and has no spin, and the rest of the core is frozen. The runs have no spin. The electron goes to the Fermi level. Our own classical correction, for a charge and its mirror image with the calculated dipole, takes out the repulsion of the hole's periodic images. Charges are Bader's, from critic2, and count the hole's own. They're only a rough guide to a shift, since a hole makes its atom's basin swell, and the border between two atoms of one element moves easily. So a species' gain of Bader electrons overstates what the hole draws from the slab, most of all where its atom is bonded to the surface. A bond here is a distance within about 0.4 Å of the sum of two covalent radii.", "scale": "The calculation gives only differences, so each functional is made to match one measured line of each element, which no shift depends on: Sn 3d5/2 at 484.9 eV from the Fermi level in white tin (as given by the X-Ray Data Booklet); N 1s at 405.52 eV in NH3 gas (as given by Jana and Herbert, 2023); C 1s at 290.84 eV in CH4 gas (as given by Wang and Chong, 2025); Ru 3d5/2 at 280 eV from the Fermi level in ruthenium (as given by the X-Ray Data Booklet).", "known_errors": "Our lab check was on faces of metals, clean and with atoms or small molecules. r²SCAN missed 19 measured shifts of the substrate's own top atoms by 0.07 eV on average, or 20% of their mean size (RPBE by 0.06 eV and PBEsol by 0.06 eV), and by 0.1 at most, and had the right sign in 15 of the 15 of 0.2 eV or more. It missed 34 binding energies by 0.20 eV on average, or 0.05% (RPBE by 0.26 eV and PBEsol by 0.27 eV), and by 0.7 at most. In a change of those from one species or surface to another it missed by 0.29 eV, or 23% of the changes' mean size. That met our own marks. It had no case like this one, with such a species on this sort of substrate, so these values' errors may be larger. The scale of Sn is set in a metallic crystal, and carries over to other materials less well. On such scales r²SCAN's binding energies of gases were off from measurements by -0.1 to +0.1 eV for Sn, -1.2 to -0.3 eV for Ti, -1.1 to -0.3 eV for Cr, +0.3 to +0.4 eV for Fe and +0.2 to +0.9 eV for Co (at most 0.3%), and no other element was tested. A distance between such a line and another element's has that error too, and shifts between like compounds should be surer. On the molecules by which we chose the PAW files, r²SCAN's shifts differed on average from those of all-electron PySCF, whose whole core relaxes, by 0.03 eV for Sn (1%; 5 molecules; 0.17 eV in the final-state part alone), 0.04 eV for N (1%; 8 molecules; 0.02 eV in the final-state part alone), 0.05 eV for C (1%; 10 molecules; 0.03 eV in the final-state part alone) and 0.34 eV for Ru (5%; 3 molecules; 0.07 eV in the final-state part alone). In tests on Al, Cu or Ru, a line moved by 0.02 eV on average and 0.07 at most with the holes twice as far apart, at the same coverage (6 holes, in PBEsol); by 0.01 eV on average and 0.02 at most with a finer k-mesh (6 holes, in PBEsol); by 0.04 eV on average and 0.14 at most with a cutoff of 600 eV and exact projectors (6 holes, in r²SCAN). At the top of a tall species the holes' distance moved one by 0.11 eV. No thicker slab of a metal was tested. No shift of a surface species from a free molecule was checked against measurements, and such a one also has the error of the face's vacuum level. The lines are for this coverage, and include the field of the species in the other cells. In three PBEsol tests outside metals, a quarter of the coverage moved a line by 0.14 to 0.37 eV, or 14 to 27% of the species' change to the vacuum level. A line also depends on its structure: bonds 0.02 Å shorter moved one molecule's Hf 4f by 0.22 eV.", "substrate": {"about": "Its own lines are of a hole in a supercell of 96 atoms of the bulk crystal, at the slab's calculated lattice. The scales' crystals have lattices of their own, so even a pure metal's line can differ a little from the one that sets its scale.", "binding_energy_eV": {"Ru 3d5/2": {"r²SCAN": 279.99, "RPBE": 280.0, "PBEsol": 279.99}}, "clean_face's_work_function_eV": {"r²SCAN": 5.21, "RPBE": 5.02, "PBEsol": 5.3}, "work_function_with_the_species_in_r²SCAN_eV": 4.34}, "lines": [{"line": "Sn 3d5/2", "atom": "Sn1", "which_is": "Sn in Sn(NMe2)4, bonded to 4 N, and to 2 Ru of the surface", "atoms_like_it_with_itself": 1, "bond_lengths_ang": {"N": [2.07, 2.09, 2.32, 2.4], "surface Ru": [2.83, 2.89]}, "height_over_the_clean_face's_outermost_heavy_atom_ang": 1.4, "binding_energy_eV": {"r²SCAN": 485.06, "RPBE": 485.04, "PBEsol": 484.99}, "shifts": [{"from": "free Sn(NMe2)4's Sn bonded to 4 N", "eV": {"r²SCAN": -1.2, "RPBE": -1.26, "PBEsol": -1.03}, "initial-state_part_in_r²SCAN_eV": 1.15, "final-state_part_in_r²SCAN_eV": -2.35}], "in_r²SCAN": {"bader_charge_without_and_with_the_hole_e": [1.69, 1.75], "species'_gain_of_bader_electrons_with_the_hole": 0.9, "correction_for_the_hole's_images_already_included_eV": -0.01}}, {"line": "N 1s", "atom": "N2", "which_is": "N in Sn(NMe2)4, bonded to 2 C and Sn, and to Ru of the surface", "atoms_like_it_with_itself": 2, "bond_lengths_ang": {"C": [1.46, 1.46], "Sn": [2.32], "surface Ru": [2.23]}, "height_over_the_clean_face's_outermost_heavy_atom_ang": 1.2, "binding_energy_eV": {"r²SCAN": 397.3, "RPBE": 397.41, "PBEsol": 397.59}, "shifts": [{"from": "free Sn(NMe2)4's N bonded to 2 C and Sn", "eV": {"r²SCAN": -0.87, "RPBE": -0.89, "PBEsol": -0.65}, "initial-state_part_in_r²SCAN_eV": 1.77, "final-state_part_in_r²SCAN_eV": -2.64}], "in_r²SCAN": {"bader_charge_without_and_with_the_hole_e": [-1.16, -1.17], "species'_gain_of_bader_electrons_with_the_hole": 0.74, "range_of_the_like_atoms'_initial-state_shifts_from_this_one_eV": [0.0, 0.15], "correction_for_the_hole's_images_already_included_eV": -0.01}}, {"line": "C 1s", "atom": "C3", "which_is": "C in Sn(NMe2)4, bonded to 3 H and N", "atoms_like_it_with_itself": 7, "bond_lengths_ang": {"H": [1.09, 1.09, 1.1], "N": [1.46]}, "height_over_the_clean_face's_outermost_heavy_atom_ang": 1.9, "binding_energy_eV": {"r²SCAN": 284.38, "RPBE": 284.44, "PBEsol": 284.42}, "shifts": [{"from": "free Sn(NMe2)4's C bonded to 3 H and N", "eV": {"r²SCAN": -1.37, "RPBE": -1.43, "PBEsol": -1.22}, "initial-state_part_in_r²SCAN_eV": 0.77, "final-state_part_in_r²SCAN_eV": -2.14}], "in_r²SCAN": {"bader_charge_without_and_with_the_hole_e": [0.31, -0.8], "species'_gain_of_bader_electrons_with_the_hole": 0.6, "range_of_the_like_atoms'_initial-state_shifts_from_this_one_eV": [-0.18, 0.26], "correction_for_the_hole's_images_already_included_eV": -0.03}}, {"line": "C 1s", "atom": "C4", "which_is": "C in Sn(NMe2)4, bonded to 3 H and N", "atoms_like_it_with_itself": 1, "bond_lengths_ang": {"H": [1.09, 1.1, 1.11], "N": [1.46]}, "height_over_the_clean_face's_outermost_heavy_atom_ang": 1.5, "binding_energy_eV": {"r²SCAN": 284.67, "RPBE": 284.66, "PBEsol": 284.64}, "shifts": [{"from": "free Sn(NMe2)4's C bonded to 3 H and N", "eV": {"r²SCAN": -1.08, "RPBE": -1.2, "PBEsol": -1.0}, "initial-state_part_in_r²SCAN_eV": 1.46, "final-state_part_in_r²SCAN_eV": -2.54}], "in_r²SCAN": {"bader_charge_without_and_with_the_hole_e": [0.31, -0.77], "species'_gain_of_bader_electrons_with_the_hole": 0.6, "correction_for_the_hole's_images_already_included_eV": -0.01}}, {"line": "N 1s", "atom": "N5", "which_is": "N in Sn(NMe2)4, bonded to 2 C and Sn", "atoms_like_it_with_itself": 2, "bond_lengths_ang": {"C": [1.45, 1.45], "Sn": [2.07]}, "height_over_the_clean_face's_outermost_heavy_atom_ang": 2.9, "binding_energy_eV": {"r²SCAN": 397.05, "RPBE": 397.12, "PBEsol": 397.3}, "shifts": [{"from": "free Sn(NMe2)4's N bonded to 2 C and Sn", "eV": {"r²SCAN": -1.12, "RPBE": -1.18, "PBEsol": -0.95}, "initial-state_part_in_r²SCAN_eV": 0.74, "final-state_part_in_r²SCAN_eV": -1.86}], "in_r²SCAN": {"bader_charge_without_and_with_the_hole_e": [-1.26, -1.18], "species'_gain_of_bader_electrons_with_the_hole": 0.66, "range_of_the_like_atoms'_initial-state_shifts_from_this_one_eV": [0.0, 0.12], "correction_for_the_hole's_images_already_included_eV": -0.1}}, {"line": "Ru 3d5/2", "atom": "Ru6", "which_is": "surface Ru bonded to O and 9 Ru, and to Sn of the species", "atoms_like_it_with_itself": 1, "bond_lengths_ang": {"O": [1.99], "Ru": "2.61 to 2.77", "species Sn": [2.89]}, "height_over_the_clean_face's_outermost_heavy_atom_ang": -1.1, "binding_energy_eV": {"r²SCAN": 279.98, "RPBE": 279.98, "PBEsol": 279.99}, "shifts": [{"from": "the substrate's own line", "eV": {"r²SCAN": -0.01, "RPBE": -0.02, "PBEsol": -0.01}, "initial-state_part_in_r²SCAN_eV": 0.02, "final-state_part_in_r²SCAN_eV": -0.03}], "in_r²SCAN": {"bader_charge_without_and_with_the_hole_e": [0.13, -0.16], "correction_for_the_hole's_images_already_included_eV": 0.0}}, {"line": "Ru 3d5/2", "atom": "Ru7", "which_is": "surface Ru bonded to 9 Ru, and to Sn of the species", "atoms_like_it_with_itself": 1, "bond_lengths_ang": {"Ru": "2.56 to 2.76", "species Sn": [2.83]}, "height_over_the_clean_face's_outermost_heavy_atom_ang": -1.2, "binding_energy_eV": {"r²SCAN": 279.71, "RPBE": 279.71, "PBEsol": 279.72}, "shifts": [{"from": "the substrate's own line", "eV": {"r²SCAN": -0.29, "RPBE": -0.28, "PBEsol": -0.27}, "initial-state_part_in_r²SCAN_eV": -0.28, "final-state_part_in_r²SCAN_eV": -0.01}], "in_r²SCAN": {"bader_charge_without_and_with_the_hole_e": [-0.13, -0.41], "correction_for_the_hole's_images_already_included_eV": 0.0}}, {"line": "Ru 3d5/2", "atom": "Ru8", "which_is": "surface Ru bonded to 9 Ru, and to N of the species", "atoms_like_it_with_itself": 2, "bond_lengths_ang": {"Ru": "2.63 to 2.76", "species N": [2.23]}, "height_over_the_clean_face's_outermost_heavy_atom_ang": -1.1, "binding_energy_eV": {"r²SCAN": 279.79, "RPBE": 279.8, "PBEsol": 279.82}, "shifts": [{"from": "the substrate's own line", "eV": {"r²SCAN": -0.21, "RPBE": -0.2, "PBEsol": -0.17}, "initial-state_part_in_r²SCAN_eV": -0.15, "final-state_part_in_r²SCAN_eV": -0.06}], "in_r²SCAN": {"bader_charge_without_and_with_the_hole_e": [0.17, -0.13], "range_of_the_like_atoms'_initial-state_shifts_from_this_one_eV": [0.0, 0.11], "correction_for_the_hole's_images_already_included_eV": 0.0}}], "agreement_of_the_functionals": {"shifts_whose_sign_they_agree_on": 7, "shifts_whose_sign_they_disagree_on": 0, "other_shifts_within_0.1_eV_of_zero_in_one_or_more": 1, "their_mean_span": "0.14 eV, or 19% of the shifts' mean size"}, "clean_face's_top_atoms'_binding_energies_in_r²SCAN_eV": ["Ru bonded to O and 9 Ru, 1.1 Å deep: 280.10", "Ru bonded to 9 Ru, 1.2 Å deep: 279.49", "Ru bonded to 12 Ru, 3.2 Å deep: 280.20"], "structure": {"about": "In Å, with z along the outward normal. The atoms with lines are numbered, and the rest of the species and the slab's nearest atoms follow.", "cell_ang": [[10.788, 0.0, 0.0], [-5.394, 9.343, 0.0], [0.0, 0.0, 23.0]], "atoms": ["Sn1 0.00 0.00 0.00", "N2 2.10 0.96 -0.19", "C3 2.09 2.25 0.49", "C4 -3.18 -0.23 0.11", "N5 0.54 -1.31 1.51", "Ru6 0.78 -1.26 -2.48", "Ru7 -0.55 1.07 -2.57", "Ru8 2.10 1.01 -2.43", "C -1.59 2.52 0.92", "N -0.81 1.39 1.34", "C -0.17 1.65 2.61", "H -0.99 3.45 0.84", "H -2.40 2.73 1.65", "H -2.05 2.36 -0.05", "H 0.60 0.91 2.84", "H -0.92 1.62 3.42", "H 0.29 2.65 2.64", "C 1.46 -2.43 1.42", "C -0.29 -1.46 2.68", "H 2.07 -2.39 0.52", "H 0.93 -3.40 1.39", "H 2.13 -2.44 2.29", "H 0.30 -1.31 3.60", "H -1.11 -0.74 2.69", "H -0.72 -2.47 2.75", "C 3.10 0.16 0.51", "H 3.00 2.82 0.25", "H 1.22 2.85 0.21", "H 2.08 2.09 1.57", "H 4.09 0.64 0.47", "H 3.20 -0.83 0.08", "H 2.81 0.05 1.56", "N -2.10 -1.09 -0.36", "C -2.23 -2.37 0.34", "H -3.00 0.08 1.15", "H -4.16 -0.71 0.04", "H -3.23 0.73 -0.46", "H -1.34 -2.99 0.18", "H -3.12 -2.92 0.00", "H -2.35 -2.20 1.42", "O 0.69 -2.86 -1.30", "Ru -1.99 -1.27 -2.49", "Ru -3.24 1.03 -2.60", "O -5.91 -0.53 -1.43", "O -3.26 -5.14 -1.43", "O -3.27 4.07 -1.35", "Ru 0.78 1.82 -4.62", "Ru -1.90 1.83 -4.62", "Ru -0.56 -0.52 -4.62", "Ru 0.70 3.35 -2.53", "Ru 2.12 -0.52 -4.59", "Ru -1.84 3.34 -2.52", "Ru -3.27 -3.53 -2.55", "Ru 3.47 1.82 -4.57", "Ru 3.44 -1.33 -2.55", "Ru 0.79 -2.85 -4.66", "Ru 2.16 -3.59 -2.47", "Ru -4.55 -1.36 -2.58", "Ru 4.83 1.14 -2.52", "Ru -0.60 -3.62 -2.57", "Ru 3.57 3.35 -2.51"]}, "run_times": ["the ground state of a slab in VASP, in PBEsol and then RPBE and then r²SCAN (105 atoms): 1,566 s on 16 vCPUs (AMD EPYC).", "a core hole of a slab in VASP, in PBEsol and then RPBE and then r²SCAN, 8 runs (105 atoms): 1,736 to 3,307 s each on 16 vCPUs (AMD EPYC, Intel Xeon)."]}